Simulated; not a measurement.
{"formula": "Tl3BS4", "space_group": "C2", "property": "spin–orbit splittings at the band edges", "method": {"name": "r²SCAN with spin–orbit coupling", "program": "dft", "known_error": "In our tests on 11 semiconductors with no atom heavier than tellurium, r²SCAN's split-off energies were typically 5% under the measured ones (in Carrier and Wei, arXiv:cond-mat/0403409), while its gaps are usually too narrow, and its spin splittings have had only one test against measurement (Sakano et al., arXiv:1205.3005)."}, "notes": ["The bands, and so the gap, were made self-consistent with spin–orbit coupling, with no atom moved.", "Coordinates of k are in the reciprocal axes of the conventional cell.", "The remaining notes are on the crystal's structure and ground state.", "The gap in r²SCAN+rVV10 is typically 20 to 30% too narrow, by our tests.", "With spin–orbit coupling a gap in r²SCAN+rVV10 is usually too narrow, so it needn't be nearer the real one than the gap without."], "values": {"r²SCAN_gap_without_the_coupling_eV": 1.66, "r²SCAN_gap_with_the_coupling_eV": 1.45, "valence_top_at": "near k = (1.21, 0, −0.28)", "conduction_bottom_at": "near k = (1, 0, −0.43)", "valence_spin_splitting_meV": 63, "conduction_spin_splitting_meV": 220, "conduction_spin_splitting_coefficient_α_eV_Å": 1.2}, "structure": {"cell": {"a": 11.073, "b": 8.473, "c": 4.476, "beta": 109.26}, "sites": [["Tl", "2a", 0, 0, 0], ["Tl", "4c", 0.1859, 0.2131, 0.6527], ["B", "2b", 0, 0.6821, 0.5], ["S", "4c", 0.0594, 0.5371, 0.2301], ["S", "4c", 0.1461, 0.8054, 0.7153]], "relaxed_in": "r²SCAN+rVV10", "starting_structure": "a calculated one from the Alexandria database"}, "ground_state": {"method": "r²SCAN+rVV10", "program": "dft", "energy_above_hull_meV_per_atom": 66, "magnetic_order": "none"}, "notes_on_the_results": {"notes": ["Without the coupling, neither edge is a threefold level that lies clear of the other bands, so no split-off energy is given.", "Spins at the valence edge: the band's two branches lie 63 meV apart, with their spins roughly along [0 0 1]. The edge is a valley away from the k-points at which time reversal makes them meet, so it has no linear coefficient. Of such points the band comes nearest to the edge at Γ, 105 meV lower, near which its branches part by 2αk, with α of 0.14 eV Å along [3 0 2] and next to nothing across it.", "Spins at the conduction edge: the band's two branches lie 218 meV apart. The edge lies 0.108 Å⁻¹ from the zone-boundary point k = (1, 0, −0.5), where time reversal makes them meet, and 56 meV lower than the band there. Near that point they part by 2αk, with a linear coefficient α of 1.25 eV Å roughly along [1 0 −3], 0.74 along [0 1 0], and 0.22 at right angles to both. The edge's offset is partly in a direction with less splitting, and parts the levels only as 0.087 Å⁻¹ would at the largest α. The spins mix Rashba's pattern with a radial one. Their component along any one axis makes up at most 76% of their squared length, with each direction of k weighted by its splitting squared. But the spin–orbit field that splits the branches keeps less to one axis than the spins do, since they follow it more fully along some axes than along others. The field's share, which is the largest α² over the sum of α² along α's three principal axes, is 72%, and counts as the overall share. Rashba's pattern makes up 16% of the spins' squared length, with the same weights.", "The remaining notes are on the crystal's structure and ground state.", "The crystal's strongest bonds, judged by their lengths, formed chains before its relaxation, and now form a three-dimensional network."]}, "run_times": {"this_property": ["r²SCAN single point, 2 runs (8 atoms): 9 s (45 k-points) and 25 s (200 k-points) on 4 vCPUs (Intel Xeon).", "r²SCAN single point with band energies, 3 runs (8 atoms, 45 k-points): from 20 s (bands at 34 k-points) to 36 s (bands at 110 k-points) on 4 vCPUs (Intel Xeon), summing to 85 s.", "r²SCAN+SOC single point with band energies (8 atoms, 45 k-points, with a search for the band edges over many further k-points): 21 s on 16 vCPUs (Intel Xeon).", "Together these used 14 vCPU-minutes."]}}